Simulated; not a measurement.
{"formula": "CaBiGaO5", "space_group": "C2/c", "property": "Bader charges", "method": {"name": "r²SCAN, with Bader's analysis of the density", "program": "our DFT code", "known_error": "In our tests on over 100 crystals, our DFT code's and VASP's mean charges of an element differed by 0.01 e in the median, and by about 0.3 e at most, in perchlorates, where our DFT code's match a calculation with all the electrons."}, "notes": ["Sites are numbered by element in the order of the structure's list, and are given only where an element's atoms differ by 0.05 e or more.", "A Bader charge is not an oxidation state: in a salt it's usually smaller, and in an alloy it also counts how the atoms share the space.", "Our own script averages the atoms' charges, and gives any maximum of the density on a bond between two like atoms of a non-metal or metalloid to those atoms.", "The values leave out spin–orbit coupling.", "The remaining notes are on the crystal's structure and ground state.", "The gap in r²SCAN is typically 20 to 30% too narrow, by our tests."], "structure": {"cell": {"a": 6.861, "b": 9.309, "c": 7.537, "beta": 114.34}, "sites": [["Ca", "4e", 0, 0.339, 0.25], ["Bi", "4a", 0, 0, 0], ["Ga", "4e", 0, 0.6855, 0.25], ["O", "4e", 0, 0.0924, 0.25], ["O", "8f", 0.1185, 0.2044, 0.6176], ["O", "8f", 0.1801, 0.4461, 0.9244]], "relaxed_in": "r²SCAN", "starting_structure": "a calculated one from the Alexandria database"}, "values": {"mean_charges_e": {"Ca": 1.66, "Bi": 2.67, "Ga": 1.93, "O": -1.25}, "charges_of_unlike_sites_e": {"O1": -1.18, "O2": -1.27, "O3": -1.26}, "mean_basin_volumes_Å3": {"Ca": 12.7, "Bi": 12.3, "Ga": 9.0, "O": 15.1}}, "ground_state": {"method": "r²SCAN", "program": "our DFT code", "energy_above_hull_meV_per_atom": 2, "magnetic_order": "none"}, "run_times": {"this_property": ["Our DFT code, r²SCAN single point with Bader charges (16 atoms, 175 k-points): 9 s on 16 vCPUs (AMD EPYC)."]}}